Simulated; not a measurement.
{"formula": "ZrTi2", "space_group": "Cmcm", "property": "optical response and colour of a metal", "method": {"name": "r²SCAN", "program": "dft", "known_error": "In our tests on 21 metals, its reflectance near 633 nm missed the measured one by 4 percentage points in the median, but by 19 to 28 in copper, TiN and AuAl₂, and in an earlier test by 38 in VN."}, "notes": ["The spectrum is that of independent particles, without local fields or spin–orbit coupling. The free electrons' damping isn't calculated, but taken as 0.1 eV. The transitions between bands are smeared by 0.1 eV, and their lifetimes, which would smooth peaks and dips, are left out.", "A reflectance is a flat surface's at normal incidence, and the colour is that of its mirror reflection in daylight. They and ε are means over polarisations. The film is free-standing and has that mean ε, and the sunlight is AM1.5G. The sphere is far smaller than the wavelength, and a value for a range is a mean over photon energy.", "The lowest plasmon is taken as the first energy at which ε₁ rises through zero with an ε₂ under 2, or under 5 if that zero is sharp. The strongest peak of energy loss can lie far higher. Over 8 eV ε₁ often grazes zero, so the plasmon can be many eV wide, and another zero could have counted. Its energy hasn't been tested against measurement."], "caution": "The crystal's structure or ground state is in some doubt; see the notes after the results.", "values": {"unscreened_plasma_energy_of_free_electrons_eV": 3.38, "least_unscreened_plasma_energy_over_polarisations_eV": 2.82, "polarisation_of_plasmon_and_onset": "along c", "lowest_plasmon_eV": 9.32, "interband_onset_eV": null, "reflectance_percent": {"450 nm": 60, "550 nm": 63, "633 nm": 62, "650 nm": 63}, "permittivity_at_633_nm": {"ε1": -2.6, "ε2": 30}, "interband_ε2": {"0.5 eV": 52, "0.75 eV": 58, "1 eV": 50, "1.25 eV": 38, "1.5 eV": 34, "2 eV": 30, "3 eV": 15, "5 eV": 7.9}, "plasmonic_quality_−ε1/ε2_at_633_nm": 0.09, "colour_CIELAB": {"L*": 83, "a*": 0, "b*": 2, "C*": 2}, "sunlight_absorbed_by_an_opaque_piece_percent": 38, "daylight_through_a_10_nm_film_percent": 16, "width_of_hyperbolic_range_eV": 0.0, "absorption_of_a_small_sphere_in_water_um2_per_um3": {"400 to 700 nm": 12, "700 to 1350 nm": 3.6}, "mean_interband_ε2_from_800_to_2500_nm": 46}, "structure": {"cell": {"a": 3.067, "b": 15.754, "c": 4.816}, "sites": [["Zr", "4c", 0, 0.1087, 0.25], ["Ti", "4c", 0, 0.444, 0.25], ["Ti", "4c", 0, 0.7783, 0.25]], "relaxed_in": "r²SCAN", "starting_structure": "a calculated one from the Open Quantum Materials Database"}, "ground_state": {"method": "r²SCAN", "program": "dft", "energy_above_hull_meV_per_atom": 73, "magnetic_order": "none"}, "notes_on_the_results": {"notes": ["The free electrons' plasma energy is 3.38 eV (3.5 along a, 2.8 along b and 3.7 along c). The plasmon is given for light polarised along c, where the crystal conducts best. That polarisation's ε₁ first rises through zero at 0.35 eV, but with an ε₂ of 93 that is too damped to count as a plasmon. The lowest zero that is sharp, or has little loss, is the plasmon at 9.32 eV.", "For light polarised along c, the ε₂ of the transitions between bands is already over 1 at 0.3 eV, the lowest energy that is looked at, so no onset is given. A clear window, in which it stays under 1 just above the plasmon, is looked for only where the plasmon lies under 5 eV.", "At 633 nm, by axis, ε is 2.3 + 32i along a, 2.3 + 31i along b and −12 + 27i along c. Depending on the polarisation, it reflects 60% along a, 59% along b and 68% along c, a contrast of 8 points by the unrounded values.", "The absorption of a small sphere of it in water has no strong, clear peak between 0.5 and 5 eV, but rises to 59 μm² per μm³ by 5 eV. The sphere's plasmon needs ε₁ near −3.5 and a small ε₂.", "From 0.75 eV to 2.09 eV, ε₁ is negative for one polarisation and positive for another, and that is the widest of several such stretches. But to count as hyperbolic it has to be larger in size than ε₂ in both, and no such range is 0.05 eV wide. Within that stretch it comes nearest at 1.01 eV, where ε is 10 + 44i along a, 14 + 44i along b and −20 + 62i along c.", "The remaining notes are on the crystal's structure and ground state.", "Another structure of this formula, one from the Materials Project in space group P6/mmm, lies 40 meV per atom below the crystal."]}, "run_times": {"this_property": ["r²SCAN single point with independent-particle optics (6 atoms, 480 k-points, 240-point k-mesh for the optics, 103 bands, k·p interpolation between the k-points): 60 s on 4 vCPUs (Intel Xeon)."]}}